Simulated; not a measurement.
{"formula": "Al2GeO4", "space_group": "Ama2", "property": "spin–orbit splittings at the band edges", "method": {"name": "r²SCAN with spin–orbit coupling", "program": "dft", "known_error": "In our tests on 11 semiconductors with no atom heavier than tellurium, r²SCAN's split-off energies were typically 5% under the measured ones (in Carrier and Wei, arXiv:cond-mat/0403409), while its gaps are usually too narrow, and its spin splittings have had only one test against measurement (Sakano et al., arXiv:1205.3005)."}, "notes": ["The bands, and so the gap, were made self-consistent with spin–orbit coupling, with no atom moved.", "Coordinates of k are in the reciprocal axes of the conventional cell.", "The remaining notes are on the crystal's structure and ground state.", "The gap in r²SCAN is typically 20 to 30% too narrow, by our tests."], "structure": {"cell": {"a": 8.102, "b": 9.571, "c": 4.963}, "sites": [["Al", "8c", 0.0522, 0.1677, 0], ["Ge", "4b", 0.25, 0.0825, 0.4914], ["O", "4a", 0, 0, 0.0708], ["O", "4b", 0.25, 0.1882, 0.1622], ["O", "8c", 0.0763, 0.2042, 0.6511]], "relaxed_in": "r²SCAN", "starting_structure": "a guess, made by putting other elements into another crystal's structure, and relaxing or resizing it with learned potentials"}, "values": {"r²SCAN_gap_without_the_coupling_eV": 4.59, "r²SCAN_gap_with_the_coupling_eV": 4.59, "valence_top_at": "zone-boundary point k = (0, 0.5, 0.5)", "conduction_bottom_at": "Γ", "valence_spin_splitting_meV": 0, "valence_spin_splitting_coefficient_α_eV_Å": "under 0.05", "conduction_spin_splitting_meV": 0, "conduction_spin_splitting_coefficient_α_eV_Å": "under 0.05"}, "ground_state": {"method": "r²SCAN", "program": "dft", "energy_above_hull_meV_per_atom": 139, "magnetic_order": "none"}, "notes_on_the_results": {"notes": ["Without the coupling, neither edge is a threefold level that lies clear of the other bands, so no split-off energy is given.", "Spins at the valence edge: the band's two branches lie within 1 meV of each other. Near the zone-boundary point k = (0, 0.5, 0.5) they have no splitting that is linear in k, or one with a coefficient under 0.05 eV Å.", "Spins at the conduction edge: the band's two branches lie within 1 meV of each other. Near Γ they have no splitting that is linear in k, or one with a coefficient under 0.05 eV Å."]}, "run_times": {"this_property": ["r²SCAN+SOC single point with band energies (14 atoms, 48 k-points, with a search for the band edges over many further k-points): 21 s on 16 vCPUs (AMD EPYC)."]}}